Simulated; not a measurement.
{"series": "Ti(CH3)2Cl2* → Ti(CH3)Cl2* + CH3*, on the clean faces of conductors", "what_changes": "the face", "about": "These values are gathered from the members' own records, and the series may have further members that aren't given here. A pair of members is compared in the methods that have both. The methods disagree on it if two put it in opposite orders, each by more than any stated margin, and it's otherwise too close to tell if one is within that margin. Signs are counted likewise. A percentage is null where the mean size is within the margin. Agreement between methods doesn't show that they're right.", "quantities": [{"quantity": "the reaction's energy, in eV", "methods_and_checks": ["Plane-wave PAW DFT. rev-vdW-DF2 made the structures and vibrations, from starts that learned potentials proposed, and r²SCAN+rVV10, optB88-vdW and RPBE are single points on those structures. optB88-vdW is close kin to rev-vdW-DF2, so their agreement shows little, and RPBE has no dispersion, so it binds large fragments too weakly. A star marks what is adsorbed. Each fragment is alone in its cell on a clean face, where a film that grows is crowded and rough. Energies are electronic, with no zero-point energy unless they say so. Against 9 binding energies of H, O and small molecules on Ru, Rh and Ir, derived from measurements, the mean absolute error was 0.33 eV (29% of the mean size) in rev-vdW-DF2, 0.49 (43%) in r²SCAN+rVV10, 0.33 (29%) in optB88-vdW and 0.29 (25%) in RPBE. In rev-vdW-DF2, all of them were too strong. RPBE's error is mostly that of NH₃ and two alkanes, which it binds too weakly or not at all. In rev-vdW-DF2, 7 differences between them of over 0.2 eV (0.61 on average) were 25% off, and 100% had the right sign. So rev-vdW-DF2 missed our pass mark (0.2 eV and 25%, with differences under 50% off and 85% right in sign). Trends between faces are barely tested. No measured case had a halogen, a precursor or a large ligand, or was on Mo or a compound. In all 26 whole reactions that were checked against tabulated enthalpies (of metal halides, carbonyls and RuO₄), all four methods put the way from the gaseous precursor to the film too far uphill, by a mean 1.6 to 1.9 eV a molecule (47% to 57% of the mean size). Their spread doesn't show this error, and how it's shared among the steps is unknown."], "members": [{"member": "Al₃Ti(110)", "note": "Ti(CH3)Cl2* has a moment in r²SCAN+rVV10 that differs from rev-vdW-DF2's by over 2 μB, so that energy may include the slab's own magnetism.", "rev-vdW-DF2": 0.32, "r²SCAN+rVV10": 0.27, "optB88-vdW": 0.29, "RPBE": 0.08}, {"member": "γ-TiAl(110)", "note": "Ti(CH3)Cl2* has a moment, but r²SCAN+rVV10 would make the whole slab a magnet. So that method ran without spin, and its energy includes rev-vdW-DF2's change with spin, of -0.01 eV. Ti(CH3)Cl2* has a moment in RPBE that differs from rev-vdW-DF2's by over 2 μB, so that energy may include the slab's own magnetism.", "rev-vdW-DF2": 0.39, "r²SCAN+rVV10": 0.5, "optB88-vdW": 0.36, "RPBE": 0.12}], "agreement": {"margin": 0.05, "all methods but RPBE": {"on_each_member's_sign": {"agree": 2, "disagree": 0}, "on_each_pair's_order": {"agree": 1, "disagree": 0}}, "all methods": {"on_each_member's_sign": {"agree": 2, "disagree": 0}, "on_each_pair's_order": {"agree": 0, "disagree": 0, "too_close_to_tell": 1}}, "r²SCAN+rVV10 against rev-vdW-DF2": {"on_each_member's_sign": {"agree": 2, "disagree": 0}, "on_each_pair's_order": {"agree": 1, "disagree": 0}, "mean_difference": 0.03, "mean_absolute_difference_as_percent_of_the_mean_size": 22.5, "mean_absolute_difference_in_changes_between_members_as_percent_of_their_mean_size": 228.6}, "optB88-vdW against rev-vdW-DF2": {"on_each_member's_sign": {"agree": 2, "disagree": 0}, "on_each_pair's_order": {"agree": 1, "disagree": 0}, "mean_difference": -0.03, "mean_absolute_difference_as_percent_of_the_mean_size": 8.5, "mean_absolute_difference_in_changes_between_members_as_percent_of_their_mean_size": 0.0}, "RPBE against rev-vdW-DF2": {"on_each_member's_sign": {"agree": 2, "disagree": 0}, "on_each_pair's_order": {"agree": 0, "disagree": 0, "too_close_to_tell": 1}, "mean_difference": -0.255, "mean_absolute_difference_as_percent_of_the_mean_size": 71.8, "mean_absolute_difference_in_changes_between_members_as_percent_of_their_mean_size": 42.9}}}, {"quantity": "the barrier, as the rise from the reactants to the highest of them, the top and the products, in eV", "methods_and_checks": ["Plane-wave PAW DFT. rev-vdW-DF2 made the structures and vibrations, from starts that learned potentials proposed, and r²SCAN+rVV10, optB88-vdW and RPBE are single points on those structures. optB88-vdW is close kin to rev-vdW-DF2, so their agreement shows little, and RPBE has no dispersion, so it binds large fragments too weakly. A star marks what is adsorbed. Each fragment is alone in its cell on a clean face, where a film that grows is crowded and rough. Energies are electronic, with no zero-point energy unless they say so. Against 15 barriers of small molecules on Ru, Rh, Ir and NiAl, derived from measurements (three are those of functionals that match molecular beams, one of them RPBE), the mean absolute error was 0.41 eV (46% of the mean size) in rev-vdW-DF2, 0.50 (55%) in r²SCAN+rVV10, 0.35 (39%) in optB88-vdW and 0.16 (18%) in RPBE. On average rev-vdW-DF2 put the 7 from the gas 0.56 eV (77%) too low, the 5 splittings on the surface 0.29 eV (31%) too low and the 3 recombinations 0.28 eV (22%) too high. In rev-vdW-DF2, 29 differences between them of over 0.2 eV (0.87 on average) were 58% off, and 86% had the right sign. So rev-vdW-DF2 missed our pass mark (0.2 eV and 25%, with differences under 50% off and 85% right in sign). RPBE met it. Trends between faces are barely tested. No measured case had a halogen, a precursor or a large ligand, or was on Mo or a silicide. In all 26 whole reactions that were checked against tabulated enthalpies (of metal halides, carbonyls and RuO₄), all four methods put the way from the gaseous precursor to the film too far uphill, by a mean 1.6 to 1.9 eV a molecule (47% to 57% of the mean size). Their spread doesn't show this error, and how it's shared among the steps is unknown."], "members": [{"member": "Al₃Ti(110)", "note": "Ti(CH3)Cl2* has a moment in r²SCAN+rVV10 that differs from rev-vdW-DF2's by over 2 μB, so that energy may include the slab's own magnetism. On a rigid slab the saddle has no imaginary mode, so its lowest one is left out of the rates.", "rev-vdW-DF2": 0.57, "r²SCAN+rVV10": 0.58, "optB88-vdW": 0.58, "RPBE": 0.46}, {"member": "γ-TiAl(110)", "note": "Ti(CH3)Cl2* has a moment, but r²SCAN+rVV10 would make the whole slab a magnet. So that method ran without spin, and its energy includes rev-vdW-DF2's change with spin, of -0.01 eV. Ti(CH3)Cl2* has a moment in RPBE that differs from rev-vdW-DF2's by over 2 μB, so that energy may include the slab's own magnetism. The top has a moment, but r²SCAN+rVV10 would make the whole slab a magnet. So that method ran without spin, and its energy includes rev-vdW-DF2's change with spin, of 0.00 eV. The top has a moment in RPBE that differs from rev-vdW-DF2's by over 2 μB, so that energy may include the slab's own magnetism.", "rev-vdW-DF2": 0.73, "r²SCAN+rVV10": 0.79, "optB88-vdW": 0.74, "RPBE": 0.64}], "agreement": {"margin": 0.05, "all methods but RPBE": {"on_each_member's_sign": {"agree": 2, "disagree": 0}, "on_each_pair's_order": {"agree": 1, "disagree": 0}}, "all methods": {"on_each_member's_sign": {"agree": 2, "disagree": 0}, "on_each_pair's_order": {"agree": 1, "disagree": 0}}, "r²SCAN+rVV10 against rev-vdW-DF2": {"on_each_member's_sign": {"agree": 2, "disagree": 0}, "on_each_pair's_order": {"agree": 1, "disagree": 0}, "mean_difference": 0.035, "mean_absolute_difference_as_percent_of_the_mean_size": 5.4, "mean_absolute_difference_in_changes_between_members_as_percent_of_their_mean_size": 31.3}, "optB88-vdW against rev-vdW-DF2": {"on_each_member's_sign": {"agree": 2, "disagree": 0}, "on_each_pair's_order": {"agree": 1, "disagree": 0}, "mean_difference": 0.01, "mean_absolute_difference_as_percent_of_the_mean_size": 1.5, "mean_absolute_difference_in_changes_between_members_as_percent_of_their_mean_size": 0.0}, "RPBE against rev-vdW-DF2": {"on_each_member's_sign": {"agree": 2, "disagree": 0}, "on_each_pair's_order": {"agree": 1, "disagree": 0}, "mean_difference": -0.1, "mean_absolute_difference_as_percent_of_the_mean_size": 15.4, "mean_absolute_difference_in_changes_between_members_as_percent_of_their_mean_size": 12.5}}}]}